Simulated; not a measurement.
{"formula": "Cs5AuBi2", "space_group": "R-3m", "property": "band gap", "method": {"name": "HSE06, without phonons or spin–orbit coupling, but for the values that name the coupling", "program": "dft", "known_error": "In our tests on 56 compounds of Tl, Pb or Bi, HSE06 without spin–orbit coupling missed the measured gap by 0.5 eV on average, and was usually too wide."}, "notes": ["The change that spin–orbit coupling makes to the gap is from HSE06 made self-consistent with it.", "In our tests on 16 gaps under 4 eV, HSE06 with the coupling was 0.2 eV narrower than measured on average, and it can be 1 eV narrower in an ionic crystal.", "Coordinates of k are in the reciprocal axes of the conventional cell."], "structure": {"cell": {"a": 6.472, "c": 30.444}, "sites": [["Cs", "3a", 0, 0, 0], ["Cs", "6c", 0, 0, 0.1402], ["Cs", "6c", 0, 0, 0.2841], ["Au", "3b", 0, 0, 0.5], ["Bi", "6c", 0, 0, 0.4103]], "relaxed_in": "r²SCAN+rVV10", "starting_structure": "a calculated one from the Alexandria database"}, "values": {"band_gap_eV": 1.06, "gap_type": "indirect", "valence_top_at": "zone-boundary point k = (0.5, 0, 0.5)", "conduction_bottom_at": "Γ", "least_direct_gap_eV": 1.57, "least_direct_gap_at": "Γ", "band_gap_with_spin_orbit_eV": 0.84, "least_direct_gap_with_spin_orbit_eV": 1.18}, "ground_state": {"method": "r²SCAN+rVV10", "program": "dft", "energy_above_hull_meV_per_atom": 0, "band_gap_eV": 0.93, "band_gap_with_spin_orbit_eV": 0.74, "magnetic_order": "none"}, "run_times": {"this_property": ["HSE06 single point with band energies, 2 runs (8 atoms): 8 s (16 k-points, bands at 1 k-point) and 29 s (49 k-points, bands at 3 k-points) on 16 vCPUs.", "HSE06+SOC single point with band energies (8 atoms, 16 k-points, bands at 1 k-point): 36 s on 16 vCPUs (AMD EPYC).", "Together these used 19 vCPU-minutes."]}}